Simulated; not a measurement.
{"formula": "Na3Ce2ScSe6", "space_group": "C2/m", "property": "band gap", "method": {"name": "HSE06, without phonons or spin–orbit coupling", "program": "dft", "known_error": "We have no test on such magnets, and in our tests on 44 magnetic insulators of 3d metals HSE06 missed the measured gap by 0.7 eV on average."}, "notes": ["Coordinates of k are in the reciprocal axes of the conventional cell.", "The remaining notes are on the crystal's structure and ground state.", "r²SCAN leaves the 4f electron of trivalent Ce at the Fermi level, which can make an insulator a metal. A partly filled 4f shell has several states in r²SCAN, and a calculation can end in one that is up to 0.1 eV per atom above the lowest.", "r²SCAN+rVV10 can choose the wrong magnetic order, or give one to a crystal that really has none."], "caution": "The crystal's structure or ground state is in some doubt; see the notes after the results.", "structure": {"cell": {"a": 7.232, "b": 12.534, "c": 7.259, "beta": 109.51}, "sites": [["Na", "2a", 0, 0, 0], ["Na", "4g", 0, 0.3312, 0], ["Ce", "4h", 0, 0.1664, 0.5], ["Sc", "2d", 0, 0.5, 0.5], ["Se", "4i", 0.2658, 0, 0.7317], ["Se", "8j", 0.2345, 0.3435, 0.734]], "relaxed_in": "r²SCAN+rVV10", "starting_structure": "a calculated one from the Alexandria database"}, "values": {"band_gap_eV": 2.7, "gap_type": "indirect", "valence_top_at": "Γ", "conduction_bottom_at": "zone-boundary point k = (0, 1, 0)", "least_direct_gap_eV": 2.94, "least_direct_gap_at": "zone-boundary point k = (0, 1, 0)"}, "ground_state": {"method": "r²SCAN+rVV10", "program": "dft", "energy_above_hull_meV_per_atom": 20, "band_gap_eV": 0.73, "magnetic_order": "antiferromagnetic", "kind_of_order_is_decided_in_this_method": false}, "notes_on_the_results": {"notes": ["The remaining notes are on the crystal's structure and ground state.", "The magnetic order is undecided, since the lowest states are too close to rank with confidence.", "The gap depends on the order: in r²SCAN+rVV10 and on the same k-points, another state, with a net moment of 2.0 μB per formula unit, has a gap that is 0.10 eV narrower."]}, "run_times": {"this_property": ["HSE06 single point with band energies (12 atoms, 3×3×3 k-mesh, bands at 6 k-points, spin-polarised): 5.8 min on 16 vCPUs (Intel Xeon)."]}}